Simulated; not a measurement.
{"compound": "Sn(C6H11)3Cl", "formula": "C18H33ClSn", "g_per_mol": 403.6, "ligands_with_charges_guessed_from_their_bond_lengths": {"C6H11": "[CH-]1CCCCC1, bound by 1 C", "Cl": "[Cl-], bound by 1 Cl"}, "crystal": "The start is a measured structure (at 248 K, Ashrafomolouk Asadi et al., 2003, doi:10.1021/ic026272f; COD 4313815). As it's used here, it's in P2_1/m and is made of molecules, with 2 C18H33ClSn in a primitive cell.", "method": "Plane-wave PAW DFT in VASP 6.6.1, at 520 eV, without spin–orbit coupling. rev-vdW-DF2 relaxed the crystal, with its cell and in its starting symmetry unless a mode at Γ proved clearly unstable, and the free molecule. r²SCAN-D4, r²SCAN+rVV10 and, in all but the dearest crystals, PBE0-D4 are single points on those structures. The compound is taken to stay this crystal and to evaporate whole: melting, other crystal forms, the loss of a ligand and decomposition weren't calculated, so a value doesn't show that it can be sublimed. Each molecule is in a cube that keeps it over 9 Å from its images, with a dipole correction. The crystal's k-mesh is 3×2×1 for its energies, in a primitive cell of 5.4×10.1×16.8 Å, and repeats over at least 21 Å for its relaxation. PBE0's exact exchange is cut off at 7 Å in both phases. No larger or smaller molecule was tried in the vapour. Every method shares rev-vdW-DF2's harmonic vibrations. The crystal has no thermal expansion or disorder, which overstates the entropy of sublimation and the pressure. The gas is ideal, with one conformer and any mirror image. Above its melting point the real pressure is the liquid's, which is lower. The vibrations come from finite differences, of 0.007 Å in the gas and 0.007 Å in the crystal, in a cell of 212 atoms at one k-point, with Phonopy and no dipole–dipole correction. Imaginary modes count as real, and none as under 8 cm⁻¹. By our own approximation, each group that can turn has a weak further spring, so that its entropy tends to a free rotor's and doesn't grow without limit.", "known_errors": ["In a check against measurements, rev-vdW-DF2 met our marks for enthalpies and temperatures, but missed our mark for changes between like compounds. They're mostly halides, carbonyls, cyclopentadienyls and β-diketonates, with no amide or alkoxide. Some vibrations, single points and gases' shapes were redone after its first scores.", "On 69 measured crystals the enthalpy's mean error was 13% in rev-vdW-DF2, 13% in r²SCAN-D4, 19% in r²SCAN+rVV10 and 11% in PBE0-D4, with biases of +8%, +3%, +17% and +3%. Part of that is the measurements', as two of one compound differ by 13% on average, in the 39 that have several. In rev-vdW-DF2 the change between 92 like pairs was off by 14 kJ/mol (81% of its mean size), with the right sign in 40 of the 53 changes of 10 kJ/mol or more.", "On 29, the kelvins at which a measured pressure is reached were off by 8%, 12%, 8% and 12%, in that order of methods, and the pressures by a mean 1.0, 1.6, 1.0 and 1.7 powers of ten. For the 16 metal-organics, hypothetical packings included, log10 of the calculated pressure over the measured one averaged +1.2, +1.9, +0.1 and +2.4, and 9 M(acac)3's entropies of sublimation were 12 to 20% too high, which r²SCAN+rVV10's high enthalpies offset.", "Hypothetical packings were off by 24% in 25 enthalpies and 15% in 6 temperatures, in rev-vdW-DF2. The worst temperature, ZrBr4's, was off by -44%.", "A second DFT program, our DFT code, repeated 44 early crystals' static energies on the same structures. It differed by a mean 1.5% in r²SCAN+rVV10, but was always lower in rev-vdW-DF2: by 4 to 7% for compounds with carbon, and by up to 18% for halides.", "In small crystals, 680 eV (six tested) or finer grids (five) moved the static energies by 0.6% at most. Another 3 Å on the least vacuum and the mesh's least repeat (eleven) moved them by up to 0.3%, or 2% in SbI3. A larger cell for the vibrations moved six crystals' entropies by up to 1.6%, and their lowest optical modes by up to 7%, but in 39 whose first cell had forces of over 0.04 eV/Å it moved the entropy by up to 6%, and in 17 of those a low mode by 10 to 58%. ", "For a random 30 early molecules of over 35 atoms, a longer search of the gas's shapes, from another seed, gained at most 0.6 kJ/mol (0.3% of the static energy). "], "spin": {"net_unpaired_electrons": "0", "about": "No other spin of the crystal's own molecule was calculated."}, "sublimation": [{"change": "Sn(C6H11)3Cl, crystal → Sn(C6H11)3Cl, gas", "static_energy_kJ_per_mol": {"rev-vdW-DF2": 146.7, "r²SCAN-D4": 125.9, "r²SCAN+rVV10": 146.3, "PBE0-D4": 121.3, "range": "25.4 kJ/mol, 19% of their mean size"}, "enthalpy_at_298_K_kJ_per_mol": {"rev-vdW-DF2": 143.0, "r²SCAN-D4": 122.2, "r²SCAN+rVV10": 142.6, "PBE0-D4": 117.6, "range": "25.4 kJ/mol, 19% of their mean size"}, "entropy_at_298_K_and_1_bar_J_per_mol_K": 246, "zero_point_change_kJ_per_mol": -2.5}], "vapour_pressure_over_the_crystal": {"°C": [25, 150, 200, 250], "log10_Pa": {"r²SCAN-D4": [2.7, 4.3, 5.6], "r²SCAN+rVV10": [-7.1, 2.1], "PBE0-D4": [-2.7, 3.3, 4.8, 6.0]}, "K_at_which_it_is_133_Pa_(1_Torr)": {"rev-vdW-DF2": 476, "r²SCAN-D4": 406, "r²SCAN+rVV10": 475, "PBE0-D4": 391, "range": "85 K, 19% of their mean size"}}, "parts_of_the_first_static_energy_kJ_per_mol": {"parting_the_rigid_molecules_in_rev-vdW-DF2": 174.9, "their_relaxing_in_the_gas_in_rev-vdW-DF2": -28.2, "the_D4_term_of_r²SCAN-D4": 83.4, "the_D4_term_of_PBE0-D4": 135.9}, "in_rev-vdW-DF2": {"mean_bonds_Å": {"measured": {"Sn–Cl": 2.426, "Sn–C": 2.159}, "relaxed_crystal": {"Sn–C": 2.202}, "gas": {"Sn–Cl": 2.4, "Sn–C": 2.186}}, "crystal": {"density_g_per_cm3": 1.471, "short_contacts_between_molecules_Å": {"H···H": 2.19, "Cl···C": 3.4, "C···H": 2.87}, "lowest_optical_modes_at_Γ_cm-1": "24 27 36 37 45 45 52 53 58 61 63 64", "space_group": "P2_1/m", "hall_symbol": "-P 2yb", "cell_Å_and_degrees": [5.422, 16.766, 10.109, 90.0, 97.535, 90.0], "fractional_sites": "Sn 0.3675 0.7500 0.5182; Cl 0.8983 0.7500 0.5179; C 0.4031 0.9907 0.8215; C 0.0581 0.7500 0.0258; C 0.6344 0.9378 0.8276; C 0.2795 0.0004 0.6775; C 0.1873 0.8253 0.0866; C 0.5702 0.8562 0.7632; C 0.2140 0.9192 0.6121; C 0.2029 0.8252 0.2395; C 0.4442 0.8656 0.6192; C 0.3343 0.7500 0.2993; H 0.2688 0.9630 0.8814; H 0.4514 0.0495 0.8668; H 0.8611 0.7500 0.0445; H 0.0552 0.7500 0.9162; H 0.7215 0.9299 0.9318; H 0.7743 0.9677 0.7739; H 0.4076 0.0325 0.6191; H 0.1108 0.0377 0.6741; H 0.0899 0.8794 0.0449; H 0.3783 0.8279 0.0588; H 0.4437 0.8244 0.8230; H 0.7399 0.8196 0.7664; H 0.0713 0.8899 0.6641; H 0.1282 0.9274 0.5078; H 0.2995 0.8796 0.2806; H 0.0120 0.8275 0.2672; H 0.5798 0.8925 0.5594; H 0.5300 0.7500 0.2787"}, "gas": {"Sn(C6H11)3Cl": {"search": "The learned potential OrbMol-v2 relaxed 32 shaken starts, with any groups turned, and no other isomer tried. DFT relaxed the shape that it has in the crystal's start, and the potential's lowest. The second ended lower, by 7.1 kJ/mol.", "ligand_atoms_at_bonding_distance": "Sn has 3 C and 1 Cl", "dipole_D": 3.63, "symmetry_within_0.3_Å": {"symmetry_number": 3, "is_chiral": true}, "lowest_modes_cm-1": "27 27 29 32 32 45 61 61 108 125 125 168", "structure_Å": "Sn -0.326 0.324 0.327; Cl -1.712 1.702 1.720; C 4.164 -0.619 2.343; C -2.345 -4.161 -0.630; C 0.608 2.368 -4.152; C 3.335 0.520 2.944; C 3.283 -1.824 1.997; C -2.005 -3.274 -1.831; C -2.941 -3.339 0.517; C -0.535 2.959 -3.320; C 1.814 2.024 -3.272; C 2.190 0.928 2.006; C 2.137 -1.423 1.055; C -1.062 -2.130 -1.429; C -2.001 -2.196 0.927; C -0.938 2.013 -2.180; C 1.418 1.074 -2.132; C 1.308 -0.275 1.650; C -1.651 -1.307 -0.274; C 0.267 1.658 -1.300; H 4.661 -0.258 1.422; H 4.967 -0.919 3.037; H -1.422 -4.660 -0.276; H -3.040 -4.963 -0.930; H 0.252 1.448 -4.654; H 0.904 3.067 -4.951; H 3.976 1.391 3.162; H 2.907 0.190 3.910; H 2.852 -2.239 2.927; H 3.887 -2.626 1.540; H -1.552 -3.873 -2.639; H -2.938 -2.841 -2.240; H -3.908 -2.910 0.194; H -3.154 -3.984 1.385; H -1.407 3.175 -3.960; H -0.210 3.924 -2.887; H 2.619 1.574 -3.878; H 2.224 2.954 -2.837; H 2.627 1.356 1.082; H 1.585 1.727 2.468; H 2.571 -1.110 0.085; H 1.501 -2.300 0.845; H -0.090 -2.565 -1.123; H -0.856 -1.489 -2.304; H -1.074 -2.634 1.347; H -2.459 -1.595 1.731; H -1.739 2.467 -1.573; H -1.361 1.088 -2.622; H 2.296 0.865 -1.496; H 1.110 0.104 -2.570; H 0.805 -0.634 2.569; H -2.572 -0.802 -0.625; H 0.620 2.576 -0.792"}}}, "doubts": ["Some of these results are doubtful; see the notes after them."], "notes_on_the_results": {"doubts": ["In the relaxed crystal Sn–Cl is over 4% from the measured length, so the spin, the functional or the measured structure may be wrong.", "One k-point may be too few for the crystal's vibrations (its gap is 4.1 eV, and their cell has forces of up to 0.13 eV/Å), so the entropy and its lowest modes are less sure."]}, "run_times": ["r²SCAN single point on a molecule, to choose its spin, in VASP (53 atoms): 65 s on 16 vCPUs (Intel Xeon).", "rev-vdW-DF2 relaxation of a crystal and its cell in VASP (106 atoms): 2,005 s on 16 vCPUs (Intel Xeon).", "rev-vdW-DF2 force constants of a crystal by finite differences in VASP, 3 runs (212 atoms): 2,292 to 3,106 s each on 32 vCPUs (AMD EPYC, Intel Xeon).", "phonons and free energies from the force constants, in Phonopy (106 atoms): 3 s on 4 vCPUs (Intel Xeon).", "single points on a crystal, up to r²SCAN+rVV10, in VASP (106 atoms): 374 s on 16 vCPUs (AMD EPYC).", "single points on a crystal, up to PBE0, in VASP (106 atoms): 2,130 s on 16 vCPUs (Intel Xeon).", "rev-vdW-DF2 single point on a molecule in its crystal's shape, in VASP (53 atoms): 250 s on 16 vCPUs (AMD EPYC).", "a search of a molecule's shapes, with the learned potential OrbMol-v2 (53 atoms): 145 s on 8 vCPUs (AMD EPYC).", "rev-vdW-DF2 relaxation of a molecule in VASP, 2 runs (53 atoms): 358 to 668 s each on 16 vCPUs (AMD EPYC).", "rev-vdW-DF2 force constants of a molecule by finite differences in VASP, 4 runs (53 atoms): 1,639 to 1,926 s each on 16 vCPUs (AMD EPYC, Intel Xeon).", "single points on a molecule, up to r²SCAN+rVV10, in VASP (53 atoms): 463 s on 16 vCPUs (Intel Xeon).", "single points on a molecule, up to PBE0, in VASP (53 atoms): 267 s on 16 vCPUs (AMD EPYC)."]}